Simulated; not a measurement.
{"material": "TaN on c-BN(110)", "family": "contacts to nitride semiconductors", "design": {"semiconductor": "c-BN", "face": "(110)", "contact": "TaN"}, "name": "TaN on c-BN(110)", "semiconductor": "c-BN", "semiconductor_face": "(110)", "contact": "TaN", "contact_structure": "rock salt", "contact_space_group": "Fm-3m", "spin": "none, so any magnetic order is left out", "terminating_element": null, "segregated_element": null, "method": "Periodic cells of alternating semiconductor and contact, each with two interfaces and its own orientation of the contact, which takes the strain. The learned potential PET-MAD chose each cell's endings and arrangement. Our DFT code then relaxed all but the semiconductor's middle in r²SCAN (PAW, 480 eV). A barrier joins r²SCAN's Fermi level to the bulk's HSE06 band edges through the electrostatic potential in that middle, with spin–orbit coupling in the valence edge. It and the interface energy are means of the cell's two interfaces. The interface energy is against the bulk semiconductor and a bulk supercell of the strained contact that is free to distort, at the chemical potentials given, which are in the middle of any range that is left free, and against the pure element for any added atoms. That supercell has the area in which the cell was searched, and is at least 8 Å thick. The interface energy with no reservoir has each cell at the potentials that favour it least, of those that the two crystals allow. A relaxation has settled once its forces are under 0.12 eV/Å and the next step promises under 0.03 eV, or once they are under 0.35 eV/Å and two steps have gained under 0.03 eV.", "check_against_measurements": {"summary": "This method failed its comparison with measurements on such contacts. Against published electron barriers of 13 contacts on GaN and AlN, it was 1.16 eV off (root mean square), though studies of n-type and p-type layers differ by more than that among themselves. Within one study, the difference between two contacts was 1.00 eV off, which is worse than the 0.42 eV of predicting none. AlGaN₂, BN, most compounds and interface energies are unchecked. That comparison came before the search was made to favour stoichiometric faces, and a rerun of most of its cases was still worse than predicting none. The calculated gaps of GaN and AlN are 3.15 and 5.61 eV, against a measured 3.43 (Liu et al., MRS Proceedings) and 6.02 (Physical Review B 82, 075208, 2010). So these values are this method's, and aren't known to be a real contact's.", "properties": {}}, "notes": ["with one cell, the barrier is that of the arrangement found, and another search could give a different one", "every interface is clean and at 0 K; the search lets the outer 3 to 4 Å of each crystal mix, which for a reactive metal can take up most or all of the contact, as that may be only 11 Å thick", "the search is short and can miss the lowest arrangement, and the barriers have no image lowering or band bending", "the k-mesh is shifted to leave out the zone's centre, so states at a band's very edge aren't sampled; a negative barrier means that the Fermi level lies in the band, and its size is rough", "VASP supplied the band edges' small steps from the k-mesh to the true extrema, and the spin–orbit shift"], "caution": "Some of these results are doubtful; see the notes after them.", "electron_barrier_eV": 3.12, "hole_barrier_eV": 2.66, "hse06_band_gap_eV": 5.78, "interface_energy_J_per_m2": 3.23, "interface_energy_with_no_reservoir_J_per_m2": 3.78, "values_are": "means over the cells", "cells_without_a_result": 0, "barrier_standard_error_eV": 0.27, "barrier_standard_error_is": "from the 0.27 eV by which such a contact's cells usually scatter", "chemical_potentials_against_the_elements_eV": {"B": -1.68, "N": -0.96, "Ta": -0.96}, "cells": [{"contact_face": "(110)", "contact_strains_percent": [0.7, 0.7], "area_angstrom2": 27.7, "formula": "B46N65Ta17", "electron_barrier_eV": 3.12, "hole_barrier_eV": 2.66, "interface_energy_J_per_m2": 3.23, "rough_electron_barriers_at_the_semiconductors_upper_and_lower_faces_from_the_field_in_its_middle_eV": [3.26, 2.98], "k_mesh": [6, 4, 1], "largest_force_eV_per_angstrom": 0.367, "relaxation_settled": false, "thickest_mixed_layer_angstrom": 0.0, "contact_atoms": 35, "contact_atoms_over_3.6_angstrom_from_the_semiconductors": 23, "structure_from_the_learned_potential": {"lattice_angstrom": [[2.555, 3.613, 0.0], [-5.11, 3.613, 0.0], [0.088, -2.019, 35.038]], "species": ["Ta", "Ta", "N", "N", "N", "N", "Ta", "Ta", "N", "Ta", "N", "N", "N", "N", "B", "B", "B", "N", "N", "N", "B", "B", "B", "N", "N", "N", "B", "B", "B", "B", "N", "N", "B", "B", "N", "N", "B", "B", "N", "N", "B", "N", "N", "N", "B", "B", "B", "N", "N", "N", "B", "B", "B", "N", "N", "N", "B", "B", "B", "N", "N", "N", "B", "B", "B", "N", "N", "N", "B", "B", "B", "N", "N", "N", "B", "B", "B", "N", "B", "N", "B", "N", "B", "B", "N", "N", "B", "B", "N", "B", "N", "N", "B", "N", "B", "B", "N", "N", "B", "B", "N", "N", "N", "B", "Ta", "N", "N", "Ta", "Ta", "N", "N", "Ta", "N", "Ta", "N", "Ta", "Ta", "N", "Ta", "N", "Ta", "N", "Ta", "N", "Ta", "N", "Ta", "N"], "cartesian_positions_angstrom": [[-0.098, 3.002, -14.944], [-2.442, 4.738, -14.694], [-1.266, 1.137, -14.765], [-3.9, 3.062, -14.863], [1.188, 2.09, -13.351], [-1.249, 3.801, -13.193], [-2.646, 2.068, -13.117], [0.01, 0.184, -13.078], [-3.853, 2.967, -11.977], [0.009, 2.943, -11.885], [-1.323, 1.135, -11.75], [0.016, 2.625, -9.654], [-2.546, 6.229, -9.55], [-2.539, 2.639, -9.543], [-1.292, 1.933, -9.386], [-1.262, 5.587, -9.336], [1.315, 1.936, -9.338], [1.293, 4.478, -8.341], [-1.263, 4.466, -8.332], [-3.826, 4.468, -8.321], [0.017, 3.615, -8.312], [-2.541, 3.588, -8.313], [2.564, 3.592, -8.315], [0.012, 2.691, -7.044], [-2.545, 6.311, -7.015], [-2.545, 2.697, -7.015], [-1.268, 1.802, -6.996], [-1.266, 5.412, -6.982], [1.291, 1.793, -6.986], [0.01, 3.607, -5.739], [-1.273, 0.898, -5.758], [-1.269, 4.505, -5.745], [-2.55, 3.606, -5.73], [0.007, 0.001, -5.729], [-3.825, 4.511, -5.745], [0.0, 2.706, -4.473], [-1.278, 1.804, -4.462], [1.282, 1.807, -4.459], [-2.551, 2.711, -4.465], [-2.554, 6.324, -4.468], [-1.273, 5.424, -4.456], [-1.278, 4.517, -3.194], [-3.832, 4.517, -3.194], [-1.278, 0.903, -3.194], [-2.555, 3.613, -3.194], [-5.11, 3.613, -3.194], [0.0, 3.613, -3.194], [-2.555, 2.71, -1.916], [-2.555, 6.323, -1.916], [0.0, 2.71, -1.916], [-1.278, 5.42, -1.916], [1.278, 1.807, -1.916], [-1.278, 1.807, -1.916], [-1.278, 4.517, -0.639], [-3.832, 4.517, -0.639], [-1.278, 0.903, -0.639], [-2.555, 3.613, -0.639], [0.0, 0.0, -0.639], [0.0, 3.613, -0.639], [-2.555, 2.71, 0.639], [-2.555, 6.323, 0.639], [0.0, 2.71, 0.639], [-1.278, 5.42, 0.639], [-3.832, 5.42, 0.639], [-1.278, 1.807, 0.639], [-1.278, 4.517, 1.916], [-3.832, 4.517, 1.916], [-1.278, 0.903, 1.916], [-2.555, 3.613, 1.916], [-5.11, 3.613, 1.916], [0.0, 3.613, 1.916], [-2.555, 2.71, 3.194], [-2.555, 6.323, 3.194], [0.0, 2.71, 3.194], [-1.278, 5.42, 3.194], [1.278, 1.807, 3.194], [-1.278, 1.807, 3.194], [-3.837, 4.512, 4.465], [-2.556, 3.615, 4.452], [-1.275, 4.513, 4.464], [-0.001, -0.004, 4.458], [-1.272, 0.906, 4.475], [0.008, 3.614, 4.472], [-1.275, 5.428, 5.698], [-2.561, 6.31, 5.73], [-2.555, 2.71, 5.725], [1.268, 1.801, 5.736], [-1.267, 1.812, 5.746], [0.007, 2.715, 5.767], [-2.573, 3.632, 6.989], [-3.864, 4.481, 7.006], [-1.268, 4.49, 7.027], [2.532, 3.581, 7.032], [-1.263, 0.908, 7.038], [0.031, 3.622, 7.046], [-1.311, 5.597, 8.01], [-2.577, 2.719, 8.218], [-2.571, 6.192, 8.239], [-1.313, 1.869, 8.289], [-3.803, 5.327, 8.323], [0.035, 2.744, 8.365], [-3.873, 4.404, 9.589], [-1.572, 1.234, 9.598], [0.543, 3.484, 9.617], [-2.844, 3.062, 10.393], [0.822, 2.87, 10.934], [-1.501, 4.57, 11.048], [-0.166, 0.96, 11.095], [-2.702, 5.652, 12.326], [-1.574, 1.97, 12.391], [-3.814, 3.757, 12.556], [-0.227, 3.74, 12.563], [-1.507, 4.8, 13.981], [-0.23, 1.008, 13.928], [1.179, 2.722, 14.114], [-2.574, 2.835, 14.06], [-0.12, 3.853, 15.468], [-4.05, 3.713, 15.48], [-2.64, 5.428, 15.676], [-1.219, 1.93, 15.681], [-2.728, 2.775, 17.028], [1.182, 2.947, 17.021], [0.08, 1.004, 17.229], [-1.3, 4.46, 17.226], [-2.581, 5.603, 18.587], [-1.456, 1.832, 18.564], [0.002, 3.531, 18.752], [-3.655, 3.662, 18.779]]}, "structure_relaxed_in_r2scan": {"lattice_angstrom": [[2.555, 3.613, 0.0], [-5.11, 3.613, 0.0], [0.126, -2.377, 34.737]], "species": ["Ta", "Ta", "N", "N", "N", "N", "Ta", "Ta", "N", "Ta", "N", "N", "N", "N", "B", "B", "B", "N", "N", "N", "B", "B", "B", "N", "N", "N", "B", "B", "B", "B", "N", "N", "B", "B", "N", "N", "B", "B", "N", "N", "B", "N", "N", "N", "B", "B", "B", "N", "N", "N", "B", "B", "B", "N", "N", "N", "B", "B", "B", "N", "N", "N", "B", "B", "B", "N", "N", "N", "B", "B", "B", "N", "N", "N", "B", "B", "B", "N", "B", "N", "B", "N", "B", "B", "N", "N", "B", "B", "N", "B", "N", "N", "B", "N", "B", "B", "N", "N", "B", "B", "N", "N", "N", "B", "Ta", "N", "N", "Ta", "Ta", "N", "N", "Ta", "N", "Ta", "N", "Ta", "Ta", "N", "Ta", "N", "Ta", "N", "Ta", "N", "Ta", "N", "Ta", "N"], "cartesian_positions_angstrom": [[-0.042, 3.381, -14.641], [-2.402, 5.039, -14.405], [-1.233, 1.524, -14.44], [-3.878, 3.346, -14.59], [1.243, 2.39, -13.106], [-1.28, 4.088, -12.933], [-2.651, 2.311, -12.84], [0.048, 0.493, -12.841], [-3.803, 3.318, -11.751], [0.054, 3.244, -11.683], [-1.322, 1.381, -11.271], [0.026, 2.674, -9.595], [-2.567, 6.241, -9.529], [-2.566, 2.674, -9.51], [-1.314, 1.87, -9.667], [-1.272, 5.614, -9.324], [1.303, 1.953, -9.318], [1.277, 4.499, -8.353], [-1.272, 4.488, -8.318], [-3.843, 4.49, -8.304], [0.011, 3.624, -8.33], [-2.548, 3.598, -8.328], [2.536, 3.624, -8.333], [0.005, 2.716, -7.026], [-2.56, 6.324, -7.006], [-2.554, 2.712, -7.001], [-1.276, 1.813, -7.052], [-1.275, 5.43, -6.999], [1.275, 1.811, -6.995], [-0.001, 3.621, -5.748], [-1.276, 0.906, -5.764], [-1.28, 4.521, -5.744], [-2.552, 3.611, -5.739], [-0.002, 0.004, -5.744], [-3.832, 4.518, -5.739], [-0.002, 2.71, -4.474], [-1.278, 1.805, -4.475], [1.277, 1.811, -4.463], [-2.554, 2.709, -4.465], [-2.555, 6.326, -4.468], [-1.277, 5.423, -4.463], [-1.278, 4.517, -3.194], [-3.832, 4.517, -3.194], [-1.278, 0.903, -3.194], [-2.555, 3.613, -3.194], [-5.11, 3.613, -3.194], [0.0, 3.613, -3.194], [-2.555, 2.71, -1.916], [-2.555, 6.323, -1.916], [0.0, 2.71, -1.916], [-1.278, 5.42, -1.916], [1.278, 1.807, -1.916], [-1.278, 1.807, -1.916], [-1.278, 4.517, -0.639], [-3.832, 4.517, -0.639], [-1.278, 0.903, -0.639], [-2.555, 3.613, -0.639], [0.0, 0.0, -0.639], [0.0, 3.613, -0.639], [-2.555, 2.71, 0.639], [-2.555, 6.323, 0.639], [0.0, 2.71, 0.639], [-1.278, 5.42, 0.639], [-3.832, 5.42, 0.639], [-1.278, 1.807, 0.639], [-1.278, 4.517, 1.916], [-3.832, 4.517, 1.916], [-1.278, 0.903, 1.916], [-2.555, 3.613, 1.916], [-5.11, 3.613, 1.916], [0.0, 3.613, 1.916], [-2.555, 2.71, 3.194], [-2.555, 6.323, 3.194], [0.0, 2.71, 3.194], [-1.278, 5.42, 3.194], [1.278, 1.807, 3.194], [-1.278, 1.807, 3.194], [-3.836, 4.515, 4.468], [-2.556, 3.615, 4.464], [-1.275, 4.516, 4.467], [-0.003, -0.002, 4.47], [-1.276, 0.906, 4.475], [0.005, 3.613, 4.481], [-1.276, 5.434, 5.711], [-2.562, 6.316, 5.733], [-2.554, 2.717, 5.734], [1.269, 1.802, 5.752], [-1.27, 1.811, 5.759], [0.006, 2.716, 5.769], [-2.576, 3.642, 7.015], [-3.859, 4.496, 7.013], [-1.263, 4.494, 7.028], [2.542, 3.598, 7.054], [-1.261, 0.917, 7.047], [0.036, 3.625, 7.065], [-1.307, 5.601, 8.011], [-2.584, 2.725, 8.23], [-2.561, 6.206, 8.252], [-1.316, 1.881, 8.307], [-3.791, 5.334, 8.331], [0.044, 2.738, 8.373], [-3.86, 4.431, 9.59], [-1.587, 1.23, 9.605], [0.517, 3.493, 9.626], [-2.896, 3.067, 10.426], [0.826, 2.891, 10.949], [-1.452, 4.584, 11.036], [-0.172, 0.94, 11.072], [-2.671, 5.679, 12.265], [-1.493, 1.985, 12.434], [-3.727, 3.723, 12.488], [-0.199, 3.779, 12.598], [-1.565, 4.751, 13.946], [-0.121, 0.956, 13.879], [1.259, 2.694, 14.034], [-2.646, 2.79, 14.097], [-0.069, 3.787, 15.355], [-4.078, 3.697, 15.488], [-2.62, 5.357, 15.696], [-1.202, 1.837, 15.621], [-2.614, 2.862, 16.926], [1.212, 2.874, 16.969], [0.096, 0.97, 17.22], [-1.163, 4.504, 17.181], [-2.591, 5.489, 18.564], [-1.372, 1.862, 18.551], [0.126, 3.508, 18.693], [-3.655, 3.529, 18.719]]}}], "notes_on_the_results": {"known_limit": "This design's search didn't favour stoichiometric faces.", "notes": ["the relaxation of cell 1 stopped before it had settled, so those values aren't a fully relaxed interface's", "at this strain the contact's ideal crystal is unstable, and distorts in the cell as it does in the bulk; the interface energy is rough, since a thin film needn't distort just as that bulk does, and each 0.03 eV an atom between them is worth about 0.3 J/m², or 9% of the interface energy", "the search could add or remove atoms at the chemical potentials given, as if from a reservoir, and the interface energy includes what that gained; had the two crystals been their only source, with pure elements left over, the same cells would give 3.78 J/m², or less if those elements reacted in turn"]}, "run_times": ["structure search with the learned potential PET-MAD, 2 runs (128 to 165 atoms): 541 to 711 s each on 16 vCPUs (AMD EPYC).", "r²SCAN relaxation in our DFT code (128 atoms): 260 s on 16 vCPUs (AMD EPYC).", "r²SCAN single point in our DFT code (128 atoms): 250 s on 16 vCPUs (Intel Xeon).", "relaxation of the strained bulk contact with the learned potential PET-MAD (2 atoms): 16 s on 4 vCPUs (AMD EPYC).", "relaxations of a shaken bulk supercell with the learned potential PET-MAD (24 atoms): 23 s on 16 vCPUs (Intel Xeon).", "r²SCAN relaxation of a bulk supercell of the contact in our DFT code (24 atoms): 39 s on 16 vCPUs (AMD EPYC).", "r²SCAN single point of a bulk supercell of the contact in our DFT code, 2 runs (24 atoms): 85 to 110 s each on 16 vCPUs (Intel Xeon).", "r²SCAN single points of the bulk references in our DFT code (2 atoms): 4 s on 16 vCPUs (AMD EPYC)."]}